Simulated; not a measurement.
{"formula": "CaNi2Pd", "space_group": "R-3m", "property": "Bader charges", "method": {"name": "r²SCAN, with Bader's analysis of the density", "program": "our DFT code", "known_error": "In our tests on over 100 crystals, our DFT code's and VASP's mean charges of an element differed by 0.01 e in the median, and by about 0.3 e at most, in perchlorates, where our DFT code's match a calculation with all the electrons."}, "notes": ["Sites are numbered by element in the order of the structure's list, and are given only where an element's atoms differ by 0.05 e or more.", "A Bader charge is not an oxidation state: in a salt it's usually smaller, and in an alloy it also counts how the atoms share the space.", "Our own script averages the atoms' charges, and gives any maximum of the density on a bond between two like atoms of a non-metal or metalloid to those atoms.", "Electrons between the atoms, as in an electride, count as an atom's unless the density has a maximum there.", "The remaining notes are on the crystal's structure and ground state.", "r²SCAN can give a metal moments that are too large, or that the real one lacks, and can choose the wrong order."], "caution": "The crystal's structure or ground state is in some doubt; see the notes after the results.", "values": {"mean_charges_e": {"Ca": 1.33, "Ni": -0.32, "Pd": -0.7}, "charges_of_unlike_sites_e": {"Ca1": 1.39, "Ca2": 1.3, "Pd1": -0.96, "Pd2": -0.57}, "mean_basin_volumes_Å3": {"Ca": 12.7, "Ni": 15.3, "Pd": 18.9}}, "structure": {"cell": {"a": 5.02, "c": 25.69}, "sites": [["Ca", "3a", 0, 0, 0], ["Ca", "6c", 0, 0, 0.1388], ["Ni", "18h", 0.1656, 0.8344, 0.251], ["Pd", "3b", 0, 0, 0.5], ["Pd", "6c", 0, 0, 0.3325]], "relaxed_in": "r²SCAN", "starting_structure": "a calculated one from the Open Quantum Materials Database"}, "ground_state": {"method": "r²SCAN", "program": "our DFT code", "energy_above_hull_meV_per_atom": 67, "magnetic_order": "ferromagnetic", "kind_of_order_is_decided_in_this_method": false}, "notes_on_the_results": {"notes": ["The remaining notes are on the crystal's structure and ground state.", "The magnetic order is undecided, since the lowest states are too close to rank with confidence."]}, "run_times": {"this_property": ["Our DFT code, r²SCAN single point with Bader charges (12 atoms, 512 k-points, spin-polarised): 44 s on 16 vCPUs (Intel Xeon)."]}}